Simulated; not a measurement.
{"formula": "MgHgSe2", "space_group": "R3m", "property": "orbital make-up of the electronic states", "method": {"name": "r²SCAN+rVV10, with Löwdin's projections of the states", "program": "our DFT code", "known_error": "In our tests on 61 crystals, our DFT code and VASP agreed within 0.05 eV on a centre and 1 point on a share nine times in ten, but another choice of orbitals often changes a share by 10 to 60% of itself, and typically moves a centre by 0.1 eV, or by 0.3 for an early metal's d and 0.7 for a metal's p."}, "notes": ["Our DFT code projects the states on free atoms' orbitals, made orthogonal by Löwdin's method, and our own script averages over energy, so counts and shares are approximate.", "A shell's centre is the mean energy of the middle 80% of its filled states, over all its element's atoms, and its marks are the means around their 10% and 90% points. Its count includes its share of the bonds, so a formally empty shell has one too.", "Energies are from the valence-band top, and states are counted down to −17 eV. A shell may have gaps between its marks, so its centre is a mean and needn't be a level. Weight in a distant band can pull a mark far out, and the centre too.", "The shares of the highest filled and the lowest empty state are means over any states that are degenerate with them. Those within 0.3 eV can differ, since a flatter band nearby can outweigh that state.", "These states are calculated without spin–orbit coupling, which would split Hg 5d and Se 4p.", "The remaining notes are on the crystal's structure and ground state.", "Without spin–orbit coupling, a narrow gap in r²SCAN+rVV10 of a compound of Sb, Te, Hg or Tl can be too wide as well as too narrow."], "caution": "Some of these results are doubtful; see the notes after them.", "values": {"filled_shells": {"Hg 5d": {"electrons_per_atom": 10.0, "centre_eV": -6.37, "lower_mark_eV": -6.7, "upper_mark_eV": -5.1}, "Se 4p": {"electrons_per_atom": 5.2, "centre_eV": -2.23, "lower_mark_eV": -5.0, "upper_mark_eV": -0.8}}, "shares_within_0.3_eV_of_the_valence_band_top_percent": {"Se 4p": 87, "Hg 5d": 10, "the rest": 3}, "shares_within_0.3_eV_of_the_conduction_band_bottom_percent": {"Se 4p": 23, "Hg 5d": 1, "the rest": 76}, "shares_of_the_highest_filled_state_percent": {"Se 4p": 87, "Hg 5d": 11, "the rest": 2}, "shares_of_the_lowest_empty_state_percent": {"Se 4p": 13, "the rest": 86}}, "structure": {"cell": {"a": 4.283, "c": 20.75}, "sites": [["Mg", "3a", 0, 0, 0], ["Hg", "3a", 0, 0, 0.4967], ["Se", "3a", 0, 0, 0.3685], ["Se", "3a", 0, 0, 0.8761]], "relaxed_in": "r²SCAN+rVV10", "starting_structure": "a calculated one from the Alexandria database"}, "ground_state": {"method": "r²SCAN+rVV10", "program": "our DFT code", "energy_above_hull_meV_per_atom": 36, "magnetic_order": "none"}, "notes_on_the_results": {"notes": ["At the conduction-band bottom the band is so light that few k-points lie near it, so the shares within 0.3 eV of it may be off by 10 points.", "The rest of the states lies in shells that aren't named, such as most elements' outer s, or in no orbital, as between the atoms. At the conduction-band bottom it is so large that the named shells are a poor description. Most metals' empty p shells aren't projected on, so their neighbours' counts and shares take in part of that weight."]}, "run_times": {"this_property": ["Our DFT code, r²SCAN+rVV10 single point with density of states (4 atoms, 8×8×8 k-mesh, 15×15×15 k-mesh for the density of states): 12 s on 16 vCPUs (AMD EPYC)."]}}